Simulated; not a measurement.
{"formula": "SrNi2Si2N", "space_group": "I4/mmm", "property": "electric field gradients and quadrupole couplings", "method": {"name": "r²SCAN", "program": "our DFT code", "known_error": "In our tests on 74 crystals, 83 quadrupole couplings of various elements lay typically 10% from the measured ones, and within 25% four times in five, though small ones can be far off."}, "notes": ["The gradients are for atoms at rest. Vzz is the tensor's principal value of largest size. A coupling is the size of eQVzz/h, for the isotope's tabulated quadrupole moment Q (Stone, IAEA, INDC(NDS)-0833, 2021).", "The gradient at Ni is less sure than the known error says. In our repeats of gradients over 0.3 × 10²¹ V/m² that passed our other checks, our DFT code's and VASP's sizes differed by over a quarter at 17 of 48 sites of Ni and 12 of 44 of Ir, against 4% of all others."], "caution": "Some of these results are doubtful; see the notes after them.", "structure": {"cell": {"a": 3.83, "c": 11.819}, "sites": [["Sr", "2a", 0, 0, 0], ["Ni", "4d", 0, 0.5, 0.25], ["Si", "4e", 0, 0, 0.3538], ["N", "2b", 0, 0, 0.5]], "relaxed_in": "r²SCAN", "starting_structure": "a calculated one, made by putting other elements into a structure from the Materials Project or the Crystallography Open Database and relaxing it with the learned potential PET-OMat"}, "values": {"sites": {"Sr": {"Vzz_1e21_V_per_m2": 1.48, "asymmetry": 0.0, "isotope": "87Sr", "quadrupole_coupling_size_MHz": 10.9, "highest_NQR_line_MHz": 1.82}, "Ni": {"Vzz_1e21_V_per_m2": -2.9, "asymmetry": 0.0, "isotope": "61Ni", "quadrupole_coupling_size_MHz": 11.4, "highest_NQR_line_MHz": 5.68}, "Si": {"Vzz_1e21_V_per_m2": -0.87, "asymmetry": 0.0}, "N": {"Vzz_1e21_V_per_m2": 0.89, "asymmetry": 0.0, "Vzz_axis": "along c (towards a neighbouring Si)", "isotope": "14N", "quadrupole_coupling_size_MHz": 0.441, "highest_NQR_line_MHz": 0.331}}}, "ground_state": {"method": "r²SCAN", "program": "our DFT code", "energy_above_hull_meV_per_atom": 25, "magnetic_order": "none"}, "notes_on_the_results": {"notes": ["By Löwdin's projections, N's p orbital along the axis of Vzz holds 1.41 electrons, and the two across it 1.49 each on average. These counts move charge from anions to cations, so they compare only between sites with like neighbours, and to about 0.03 electron. In our tests an imbalance of under 0.2 electron followed the gradient poorly.", "At Sr, Ni and Si, a coarser mesh of k-points may change the gradient by up to a quarter, or by 0.04 × 10²¹ V/m² where it is small."]}, "run_times": {"this_property": ["Our DFT code, r²SCAN single point with electric field gradients (6 atoms, 4,608 k-points): 10 s on 16 vCPUs (AMD EPYC).", "Our DFT code, r²SCAN single point with electric field gradients (6 atoms, 2,304 k-points): 21 s on 4 vCPUs (AMD EPYC).", "Our DFT code, r²SCAN single point (6 atoms, 972 k-points): 13 s on 4 vCPUs (AMD EPYC).", "Together these used 4.9 vCPU-minutes."]}}